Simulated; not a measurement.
{"formula": "RbAsIF3", "space_group": "P-1", "property": "Bader charges", "method": {"name": "r²SCAN, with Bader's analysis of the density", "program": "our DFT code", "known_error": "In our tests on over 100 crystals, our DFT code's and VASP's mean charges of an element differed by 0.01 e in the median, and by about 0.3 e at most, in perchlorates, where our DFT code's match a calculation with all the electrons."}, "notes": ["A Bader charge is not an oxidation state: in a salt it's usually smaller, and in an alloy it also counts how the atoms share the space.", "Our own script averages the atoms' charges, and gives any maximum of the density on a bond between two like atoms of a non-metal or metalloid to those atoms.", "The values leave out spin–orbit coupling.", "The remaining notes are on the crystal's structure and ground state.", "The gap of a halide in r²SCAN is typically 25 to 35% too narrow, by our tests.", "With spin–orbit coupling a gap in r²SCAN is usually too narrow, so it needn't be nearer the real one than the gap without."], "caution": "The crystal's structure or ground state is in some doubt; see the notes after the results.", "structure": {"cell": {"a": 5.256, "b": 8.018, "c": 8.079, "alpha": 65.88, "beta": 79.46, "gamma": 73.3}, "sites": [["Rb", "2i", 0.1335, 0.1836, 0.1356], ["As", "2i", 0.3381, 0.5914, 0.2771], ["I", "2i", 0.2573, 0.1895, 0.6163], ["F", "2i", 0.1564, 0.5174, 0.1675], ["F", "2i", 0.335, 0.8011, 0.0762], ["F", "2i", 0.3602, 0.5267, 0.8067]], "relaxed_in": "r²SCAN", "starting_structure": "a calculated one from the Alexandria database"}, "values": {"mean_charges_e": {"Rb": 0.91, "As": 1.9, "I": -0.63, "F": -0.73}, "mean_basin_volumes_Å3": {"Rb": 28.5, "As": 15.9, "I": 53.3, "F": 16.1}}, "ground_state": {"method": "r²SCAN", "program": "our DFT code", "energy_above_hull_meV_per_atom": 0, "magnetic_order": "none"}, "notes_on_the_results": {"notes": ["The remaining notes are on the crystal's structure and ground state.", "The crystal's relaxation moved far from the starting structure."]}, "run_times": {"this_property": ["Our DFT code, r²SCAN single point with Bader charges (12 atoms, 160 k-points): 20 s on 16 vCPUs (Intel Xeon)."]}}